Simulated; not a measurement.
{"formula": "ScFeNiSi2", "space_group": "I-4m2", "property": "plasma frequency and Fermi velocity", "method": {"name": "r²SCAN", "program": "The DFT code and BoltzTraP2 26.3.1", "known_error": "In our tests on 28 metals, its plasma frequencies missed the measured ones by 13% in the median and were mostly too high, most of all in the magnets Fe and FeSn, at 1.7 and 2.6 times the measured."}, "notes": ["BoltzTraP2 interpolated the bands from 687 irreducible k-points. The sums over the Fermi surface are at 300 K, without spin–orbit coupling, averaged over magnetic domains. The plasma frequency is Drude's, unscreened. All electrons are taken to have one mean free path λ, which isn't calculated. Correlations that make electrons heavier are left out.", "These are the figures of the magnetic order that is given, and can change much with that order.", "The remaining notes are on the crystal's structure and ground state.", "r²SCAN puts the magnetic metals Cr, Fe and Co too low in energy beside many of their compounds, so one that has been made can seem unstable, most of all where that element is among its competing phases.", "r²SCAN can give a metal moments that are too large, or that the real one lacks, and can choose the wrong order."], "caution": "The crystal's structure or ground state is in some doubt; see the notes after the results.", "values": {"plasma_frequency_eV": 3.03, "rms_fermi_velocity_1e5_m_per_s": 2.9, "resistivity_times_mean_free_path_1e-16_ohm_m2": 16.4, "lowest_plasma_frequency_eV": 2.96, "highest_plasma_frequency_eV": 3.17, "resistivity_times_mean_free_path_along_best_axis_1e-16_ohm_m2": 16.4, "resistivity_times_mean_free_path_along_worst_axis_1e-16_ohm_m2": 16.4}, "structure": {"cell": {"a": 3.836, "c": 9.466}, "sites": [["Sc", "2a", 0, 0, 0], ["Fe", "2c", 0, 0.5, 0.25], ["Ni", "2d", 0, 0.5, 0.75], ["Si", "4e", 0, 0, 0.3752]], "relaxed_in": "r²SCAN", "starting_structure": "a calculated one from the Alexandria database"}, "ground_state": {"method": "r²SCAN", "program": "dft", "energy_above_hull_meV_per_atom": 43, "magnetic_order": "antiferromagnetic"}, "notes_on_the_results": {"notes": ["The plasma frequency is 2.96 eV in the ab plane and 3.17 along c, with a root mean square of 3.03. On their own k-mesh, these sums have 0.58 states per eV and atom at the Fermi level.", "The remaining notes are on the crystal's structure and ground state.", "In its magnetic order, a distortion strains the crystal by up to 0.2%, which is averaged out in the structure that is given."]}, "run_times": {"this_property": ["r²SCAN single point with band energies, 5 runs (10 atoms, 672 k-points, spin-polarised): from 33 s (bands at 100 k-points) to 53 s (bands at 687 k-points) on 16 vCPUs (AMD EPYC), summing to 4.0 min.", "BoltzTraP2, band interpolation and Boltzmann transport, 3 runs (10 atoms, 12 bands): from 5 s (266 irreducible k-points) to 7 s (687 irreducible k-points) on 4 vCPUs (AMD EPYC), summing to 18 s.", "Together these used 65 vCPU-minutes."]}}